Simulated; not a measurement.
{"material": "amorphous SiO₂/largely crystalline HfO₂ with an oxide layer of 50% La and 50% Na", "family": "dipole layers between amorphous silica and largely crystalline hafnia", "design": {"dopant": "Na", "codopant": "La", "share": 50}, "added_cations_1e14_per_cm2": {"La": 3.63, "Na": 3.63}, "method": "Learned potentials made this structure. NEP89 quenched the two films, and PET-MAD relaxed them, and then, with every mass set to 25 u, melted the middle of the stack at 5000 K, held it at 3200 K for 4.5 ps, cooled it to 1400 K in 9 ps and then to 100 K, and relaxed it. r²SCAN at 500 eV (PAW, Γ point, dipole correction) then relaxed it for up to 12 steps, towards 0.12 eV/Å. Atoms tagged 0 stayed where the potentials put them, and those tagged 2 moved as one body. The undoped stacks' and crystalline oxides' values were calculated beforehand in the DFT code, with the same PAW files. A threshold shift is the vacuum step of a blank, which is the same stack with a layer of HfO₂, less this stack's.", "check_against_measurements": "This method missed its check: for six elements, differences between mean shifts were 0.32 V off, where 0.25 was allowed and predicting no change gives 0.44. That supports a large change's direction, and not its size. The other quantities are unchecked. No measured shift was compared for Na.", "limits": "There is no silicon channel, gate metal or fixed charge, and the layer was put at the interface by hand. The potentials have no explicit long-range electrostatics. PET-MAD's energies favour large dipoles more than r²SCAN's do, so it probably exaggerates differences between layers. The slab's free faces can set its gap. The melt's height is fixed by an assumed volume for each oxide, which the added thickness mostly repeats.", "note": "This is one small glass. Its step scatters from glass to glass by 0.6 to 1.2 V, depending on the layer, so only the mean of many is a prediction. A state's shares are as the DFT code divides it among the atoms, and another division would give other shares.", "zero_of_the_shifts": "The blank only adds HfO₂ to HfO₂, which should shift nothing, yet its vacuum step lies 0.26 ± 0.05 V from that of the stack with no layer, for an unknown cause. So the zero of these shifts is unsure by about that much, and those from the blank were mostly more negative than the measured ones.", "threshold_shift_of_all_cells_V": {"mean": -1.167, "standard_error": 0.083, "cells": 125, "mean_from_the_stack_with_no_layer": -0.897}, "r2SCAN": {"vacuum_step_hafnia_less_silica_eV": -1.91, "slab_gap_eV": 2.911, "highest_filled_state_shares": {"O": 0.93, "Si": 0.06, "Hf": 0.0, "La": 0.0, "Na": 0.01}, "lowest_empty_state_shares": {"O": 0.38, "Si": 0.0, "Hf": 0.62, "La": 0.0, "Na": 0.0}, "threshold_shift_V": 0.643, "largest_force_left_eV_per_angstrom": 0.092, "dopants": {"La": {"effective_coordination_number": 5.28, "oxygen_bond_angstrom": 2.41, "share_of_its_oxygens_on_Si": 0.55, "share_of_its_oxygens_on_Hf": 0.55}, "Na": {"effective_coordination_number": 3.61, "oxygen_bond_angstrom": 2.342, "share_of_its_oxygens_on_Si": 0.8, "share_of_its_oxygens_on_Hf": 0.33}}, "Si_O_Si_bridges": 39, "oxygens_on_one_Si": 18, "O_O_bonds": 0}, "structure_from_the_learned_potentials": {"cell_angstrom": [10.5, 10.5, 29.0], "elements": "O O Si O O O O O O Si Si O Si Si Si O O O Si O O O Si O O O Si Si O O Si O O O Si O Si O O Si O O O O O Si O Si O Si Si O O Si Si Si O O O O O Si O O O O Si Si O O O O Hf O O Hf Hf O O Hf O O O Hf O O O O O O O O O Hf O O O Hf Hf O O Hf O Hf O O Hf O Hf O Hf O O O Hf O Hf Hf O O O O O Hf Hf O Hf Hf Hf Hf O O O O O O Hf O O O O Hf O O La La O O Na O O Na O O Na La O O La Na", "tags": "0111101110000010111110111110000101101110001000100110001101101110110101012112212111112221121122221122211112222121211112222211211211111122112222221111111111111111", "positions_angstrom": [[4.499, 5.243, 8.092], [1.944, 2.632, 9.798], [4.508, 4.154, 11.906], [6.698, 6.476, 14.388], [2.958, 0.476, 14.979], [5.368, 9.921, 7.922], [9.234, 6.877, 13.117], [10.43, 8.466, 11.387], [7.982, 2.65, 11.402], [0.792, 3.009, 8.742], [7.914, 2.068, 6.468], [8.447, 5.785, 8.601], [2.76, 0.124, 5.728], [0.438, 2.083, 5.958], [7.815, 7.139, 9.276], [2.792, 8.955, 5.314], [0.463, 1.625, 14.829], [8.344, 8.525, 8.839], [9.702, 7.484, 14.549], [6.129, 9.076, 13.978], [7.972, 9.003, 12.165], [0.823, 3.657, 5.573], [3.836, 8.562, 10.923], [6.203, 1.189, 9.898], [5.373, 8.858, 11.445], [10.006, 0.855, 11.278], [1.805, 2.82, 11.399], [3.788, 9.513, 8.115], [1.086, 4.467, 8.024], [6.609, 2.054, 5.463], [2.963, 7.455, 6.145], [3.791, 7.052, 10.23], [4.731, 3.863, 5.838], [5.295, 2.737, 11.807], [4.873, 6.076, 9.481], [4.02, 1.155, 5.309], [3.571, 10.446, 16.326], [1.12, 3.816, 15.912], [8.213, 6.781, 10.856], [8.201, 5.135, 7.144], [9.337, 1.757, 5.715], [6.716, 5.608, 6.575], [0.27, 3.302, 11.813], [8.079, 3.522, 7.172], [2.84, 0.066, 7.347], [6.01, 0.874, 8.338], [6.181, 6.946, 9.197], [5.057, 2.26, 5.996], [9.622, 5.495, 6.374], [9.59, 2.368, 11.039], [6.546, 1.818, 11.348], [3.342, 8.028, 7.622], [1.396, 0.926, 5.268], [5.08, 5.308, 6.563], [0.105, 2.496, 16.105], [6.841, 7.974, 14.921], [7.493, 1.018, 7.659], [2.252, 1.58, 12.297], [4.74, 4.744, 13.36], [1.676, 6.366, 6.162], [5.165, 4.98, 10.67], [6.467, 9.501, 12.446], [9.847, 2.891, 9.497], [4.261, 6.503, 5.764], [3.49, 9.597, 9.703], [0.471, 8.422, 14.458], [0.707, 5.04, 6.511], [9.036, 7.831, 11.774], [0.707, 1.94, 7.54], [2.86, 4.022, 11.81], [5.08, 1.998, 7.608], [2.784, 8.701, 12.102], [9.068, 4.636, 22.194], [5.487, 0.038, 19.765], [7.747, 5.262, 17.859], [3.817, 2.049, 23.299], [7.317, 2.05, 23.301], [3.454, 2.913, 16.577], [5.566, 5.998, 23.674], [2.171, 8.781, 18.383], [2.102, 10.081, 20.095], [1.895, 2.167, 19.777], [0.448, 9.894, 18.098], [1.213, 5.831, 16.311], [0.313, 8.773, 21.918], [9.07, 3.194, 23.723], [3.816, 8.772, 21.914], [3.042, 5.422, 17.698], [9.102, 3.03, 16.365], [3.821, 6.05, 21.715], [5.543, 5.341, 19.96], [2.517, 5.956, 14.898], [7.311, 8.771, 21.916], [9.061, 9.885, 22.201], [7.315, 6.052, 21.715], [9.062, 0.75, 23.673], [2.16, 4.78, 20.035], [0.386, 6.149, 19.593], [5.564, 9.888, 22.204], [7.321, 3.522, 21.907], [2.066, 3.192, 23.717], [0.33, 0.844, 19.491], [5.952, 3.803, 15.954], [5.385, 2.467, 17.18], [9.055, 4.797, 20.093], [0.317, 6.053, 21.714], [5.569, 4.638, 22.192], [5.565, 0.753, 23.68], [0.314, 7.295, 23.304], [9.086, 10.126, 20.05], [3.815, 7.296, 23.304], [3.007, 0.331, 17.872], [9.061, 8.44, 23.728], [6.083, 7.986, 16.349], [8.853, 3.667, 18.294], [6.856, 7.938, 18.903], [7.423, 6.186, 19.587], [0.315, 2.049, 23.297], [2.064, 5.996, 23.67], [3.819, 3.52, 21.905], [2.065, 0.75, 23.67], [0.313, 0.801, 21.714], [1.984, 7.368, 19.89], [7.511, 0.866, 19.553], [7.311, 7.296, 23.305], [0.861, 7.338, 17.656], [2.22, 3.471, 18.188], [2.064, 9.884, 22.198], [5.603, 9.118, 17.939], [3.701, 6.15, 19.584], [4.169, 8.018, 18.91], [9.216, 2.083, 19.548], [7.001, 2.552, 18.465], [9.27, 7.271, 19.533], [3.823, 0.801, 21.716], [2.065, 8.439, 23.726], [3.611, 1.06, 19.704], [0.331, 4.709, 18.119], [7.312, 0.802, 21.717], [0.317, 3.522, 21.903], [5.562, 8.443, 23.732], [2.069, 4.636, 22.192], [9.065, 5.998, 23.672], [5.568, 3.196, 23.718], [4.723, 5.715, 15.534], [0.995, 10.093, 12.83], [5.137, 0.454, 16.604], [8.429, 8.342, 15.214], [7.038, 5.547, 12.329], [0.644, 2.06, 17.62], [9.898, 6.2, 15.522], [9.778, 9.956, 9.476], [4.232, 2.774, 18.897], [3.485, 8.844, 16.631], [7.982, 4.804, 15.448], [9.055, 8.654, 17.747], [7.38, 10.291, 17.89], [6.535, 0.609, 12.404], [2.656, 2.687, 14.402], [1.88, 6.734, 12.748]]}, "structure_after_r2SCAN": {"cell_angstrom": [10.5, 10.5, 29.0], "elements": "O O Si O O O O O O Si Si O Si Si Si O O O Si O O O Si O O O Si Si O O Si O O O Si O Si O O Si O O O O O Si O Si O Si Si O O Si Si Si O O O O O Si O O O O Si Si O O O O Hf O O Hf Hf O O Hf O O O Hf O O O O O O O O O Hf O O O Hf Hf O O Hf O Hf O O Hf O Hf O Hf O O O Hf O Hf Hf O O O O O Hf Hf O Hf Hf Hf Hf O O O O O O Hf O O O O Hf O O La La O O Na O O Na O O Na La O O La Na", "tags": "0111101110000010111110111110000101101110001000100110001101101110110101012112212111112221121122221122211112222121211112222211211211111122112222221111111111111111", "positions_angstrom": [[4.499, 5.243, 8.092], [1.941, 2.65, 9.821], [4.537, 4.076, 11.932], [6.868, 6.339, 14.394], [3.28, 0.223, 15.045], [5.368, 9.921, 7.922], [9.351, 6.729, 13.106], [10.456, 8.367, 11.352], [7.996, 2.562, 11.404], [0.792, 3.009, 8.742], [7.914, 2.068, 6.468], [8.447, 5.785, 8.601], [2.76, 0.124, 5.728], [0.438, 2.083, 5.958], [7.802, 7.093, 9.331], [2.792, 8.955, 5.314], [0.68, 1.297, 14.875], [8.3, 8.505, 8.955], [9.858, 7.317, 14.53], [6.251, 8.95, 14.033], [8.034, 8.871, 12.22], [0.823, 3.657, 5.573], [3.877, 8.524, 10.934], [6.185, 1.148, 9.91], [5.413, 8.784, 11.489], [10.024, 0.785, 11.218], [1.809, 2.765, 11.436], [3.788, 9.513, 8.115], [1.086, 4.467, 8.024], [6.609, 2.054, 5.463], [2.963, 7.455, 6.145], [3.806, 7.011, 10.257], [4.731, 3.863, 5.838], [5.321, 2.645, 11.869], [4.868, 6.021, 9.505], [4.02, 1.155, 5.309], [3.833, 10.179, 16.415], [1.321, 3.537, 15.882], [8.226, 6.666, 10.888], [8.201, 5.135, 7.144], [9.337, 1.757, 5.715], [6.716, 5.608, 6.575], [0.267, 3.207, 11.846], [8.079, 3.522, 7.172], [2.84, 0.066, 7.347], [6.01, 0.874, 8.338], [6.181, 6.882, 9.254], [5.057, 2.26, 5.996], [9.622, 5.495, 6.374], [9.604, 2.303, 11.02], [6.564, 1.727, 11.367], [3.342, 8.028, 7.622], [1.396, 0.926, 5.268], [5.08, 5.308, 6.563], [0.323, 2.213, 16.123], [7.019, 7.836, 14.93], [7.493, 1.018, 7.659], [2.267, 1.488, 12.288], [4.837, 4.683, 13.369], [1.676, 6.366, 6.162], [5.134, 4.876, 10.656], [6.532, 9.39, 12.483], [9.852, 2.892, 9.506], [4.261, 6.503, 5.764], [3.528, 9.565, 9.716], [0.637, 8.231, 14.387], [0.707, 5.04, 6.511], [9.088, 7.703, 11.779], [0.707, 1.94, 7.54], [2.889, 3.925, 11.902], [5.08, 1.998, 7.608], [2.826, 8.678, 12.114], [9.306, 4.302, 22.267], [5.724, -0.286, 19.854], [8.0, 4.929, 17.931], [4.054, 1.716, 23.373], [7.554, 1.717, 23.375], [3.616, 2.54, 16.669], [5.804, 5.665, 23.748], [2.408, 8.465, 18.451], [2.35, 9.768, 20.169], [2.125, 1.848, 19.834], [0.681, 9.576, 18.18], [1.344, 5.538, 16.36], [0.55, 8.439, 21.991], [9.307, 2.86, 23.797], [4.054, 8.438, 21.988], [3.276, 5.109, 17.768], [9.324, 2.768, 16.388], [4.058, 5.717, 21.789], [5.778, 5.008, 20.041], [2.655, 5.817, 14.999], [7.549, 8.437, 21.99], [9.299, 9.551, 22.274], [7.552, 5.718, 21.789], [9.3, 0.417, 23.747], [2.383, 4.466, 20.112], [0.626, 5.828, 19.666], [5.802, 9.555, 22.278], [7.559, 3.188, 21.981], [2.303, 2.858, 23.791], [0.563, 0.524, 19.561], [6.042, 3.658, 16.053], [5.589, 2.25, 17.252], [9.297, 4.45, 20.16], [0.555, 5.719, 21.788], [5.807, 4.305, 22.266], [5.803, 0.42, 23.754], [0.551, 6.962, 23.378], [9.323, 9.807, 20.135], [4.053, 6.963, 23.377], [3.232, 0.017, 17.962], [9.298, 8.106, 23.802], [6.31, 7.801, 16.386], [9.103, 3.323, 18.344], [7.082, 7.569, 18.929], [7.662, 5.842, 19.654], [0.553, 1.715, 23.371], [2.302, 5.663, 23.744], [4.057, 3.187, 21.979], [2.303, 0.416, 23.744], [0.55, 0.468, 21.788], [2.225, 7.051, 19.968], [7.749, 0.55, 19.625], [7.549, 6.962, 23.378], [1.076, 7.02, 17.746], [2.44, 3.162, 18.249], [2.302, 9.55, 22.272], [5.842, 8.825, 18.039], [3.936, 5.825, 19.643], [4.402, 7.69, 18.977], [9.453, 1.756, 19.614], [7.247, 2.219, 18.496], [9.497, 6.933, 19.618], [4.06, 0.468, 21.79], [2.302, 8.105, 23.8], [3.85, 0.76, 19.778], [0.563, 4.401, 18.167], [7.55, 0.468, 21.791], [0.555, 3.188, 21.977], [5.8, 8.109, 23.806], [2.306, 4.302, 22.266], [9.303, 5.665, 23.746], [5.805, 2.862, 23.792], [4.873, 5.617, 15.546], [0.979, 9.997, 12.783], [5.385, 0.205, 16.74], [8.611, 8.202, 15.211], [7.164, 5.347, 12.362], [0.839, 1.787, 17.658], [10.066, 6.053, 15.546], [9.871, 9.811, 9.477], [4.469, 2.484, 18.985], [3.722, 8.567, 16.699], [8.135, 4.597, 15.557], [9.285, 8.314, 17.811], [7.634, 9.956, 17.99], [6.59, 0.505, 12.419], [2.916, 2.375, 14.423], [2.031, 6.719, 12.912]]}, "run_times": ["melt and quench of 2 cells with the learned potential PET-MAD, 64 runs (160 atoms): 2,275 to 6,032 s each on 4 vCPUs (AMD EPYC, Intel Xeon).", "r²SCAN relaxation, 125 runs (160 atoms): 146 to 963 s each on 16 vCPUs (AMD EPYC, Intel Xeon).", "HSE06 single point, 4 runs (160 atoms): 442 to 851 s each on 16 vCPUs (AMD EPYC, Intel Xeon)."]}